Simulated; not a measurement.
{"formula": "Sr4V2O4(Se2O5)(SeO3)4", "space_group": "Fdd2", "property": "band gap", "method": {"name": "HSE06, without phonons or spin–orbit coupling, but for the values that name the coupling", "program": "dft", "known_error": "In our tests on 35 oxides of early transition metals to which it gave over 4 eV, HSE06's gap was always wider than the measured one, mostly an edge of absorption, by 1.0 eV on average."}, "notes": ["Coordinates of k are in the reciprocal axes of the conventional cell."], "values": {"band_gap_eV": 4.15, "gap_type": "direct", "valence_top_at": "Γ", "conduction_bottom_at": "Γ", "least_direct_gap_eV": 4.15, "band_gap_with_spin_orbit_eV": 4.14}, "measured": ["Measured: band gap 2.66 eV (powder, UV-vis diffuse reflectance)."], "structure": {"cell": {"a": 12.15, "b": 25.342, "c": 12.896}, "sites": [["Sr", "16b", 0.1076, 0.2142, 0], ["Sr", "16b", 0.1209, 0.3775, 0.9769], ["V", "16b", 0.1072, 0.1303, 0.2554], ["Se", "16b", 0.0992, 0.0617, 0.9579], ["Se", "16b", 0.1082, 0.4497, 0.7235], ["Se", "16b", 0.1233, 0.0235, 0.507], ["O", "8a", 0, 0, 0.44], ["O", "16b", 0.0156, 0.4236, 0.5312], ["O", "16b", 0.0339, 0.4056, 0.7978], ["O", "16b", 0.0388, 0.2131, 0.5551], ["O", "16b", 0.0474, 0.0524, 0.8367], ["O", "16b", 0.0585, 0.165, 0.1596], ["O", "16b", 0.0696, 0.0504, 0.6146], ["O", "16b", 0.0703, 0.1546, 0.3978], ["O", "16b", 0.0768, 0.2166, 0.802], ["O", "16b", 0.0808, 0.3279, 0.46], ["O", "16b", 0.0871, 0.3706, 0.1891]], "relaxed_in": "r²SCAN", "starting_structure": "a measured one from the Crystallography Open Database"}, "ground_state": {"method": "r²SCAN", "program": "dft", "energy_above_hull_meV_per_atom": 0, "band_gap_eV": 3.0, "magnetic_order": "none"}, "notes_on_the_results": {"notes": ["The conduction bands are as low at the zone-boundary point k = (1, 0, 0), to within 0.01 eV.", "The gap with spin–orbit coupling is HSE06's, less the 0.01 eV that the coupling takes from the gap in r²SCAN on this structure."]}, "run_times": {"this_property": ["HSE06 single point with band energies (66 atoms, 9 k-points, bands at 4 k-points): 1.9 min on 32 vCPUs (Intel Xeon).", "r²SCAN+SOC single point with band energies (66 atoms, 9 k-points, with a search for the band edges over many further k-points): 7.9 min on 16 vCPUs (AMD EPYC).", "Together these used 3.1 vCPU-hours.", "Of these, the runs added for a study of the band edges with spin–orbit coupling (methods run: r²SCAN+SOC) used 2.1 vCPU-hours.", "A calculation may also rest on runs that weren't added for it."]}}